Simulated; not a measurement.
{"formula": "BaGeMoO6", "space_group": "P312", "property": "band gap", "method": {"name": "HSE06, without phonons or spin–orbit coupling, but for the values that name the coupling", "program": "dft", "known_error": "In our tests on 25 oxides of early transition metals to which it gave 2 to 4 eV, HSE06 missed the measured gap, mostly an edge of absorption, by 0.4 eV on average, and was usually too wide."}, "structure": {"cell": {"a": 5.135, "c": 5.71}, "sites": [["Ba", "1a", 0, 0, 0], ["Ge", "1d", "1/3", "2/3", 0.5], ["Mo", "1f", "2/3", "1/3", 0.5], ["O", "6l", 0.003, 0.3997, 0.3106]], "relaxed_in": "r²SCAN", "starting_structure": "a calculated one from the Alexandria database"}, "values": {"band_gap_eV": 3.05, "gap_type": "direct", "valence_top_at": "Γ", "conduction_bottom_at": "Γ", "least_direct_gap_eV": 3.05, "band_gap_with_spin_orbit_eV": 3.03}, "ground_state": {"method": "r²SCAN", "program": "dft", "energy_above_hull_meV_per_atom": 130, "band_gap_eV": 2.05, "magnetic_order": "none"}, "notes_on_the_results": {"notes": ["The gap with spin–orbit coupling is HSE06's, less the 0.02 eV that the coupling takes from the gap in r²SCAN on this structure."]}, "run_times": {"this_property": ["HSE06 single point with band energies (9 atoms, 81 k-points, bands at 3 k-points): 26 s on 16 vCPUs (Intel Xeon).", "r²SCAN+SOC single point with band energies (9 atoms, 81 k-points, with a search for the band edges over many further k-points): 21 s on 16 vCPUs (Intel Xeon).", "Together these used 13 vCPU-minutes.", "Of these, the runs added for a study of the band edges with spin–orbit coupling (methods run: r²SCAN+SOC) used 5.6 vCPU-minutes.", "A calculation may also rest on runs that weren't added for it."]}}